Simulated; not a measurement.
{"formula": "Hf2FeAu", "space_group": "P4/mmm", "property": "magnetic moments under pressure", "method": {"name": "r²SCAN, from cells of slightly less and more volume with the shape and atoms relaxed, at 0 K", "program": "dft", "known_error": "In our tests of r²SCAN on three strongly magnetic metals, the net moment's fall with pressure was within 12% of the measured one in two of them, but three times too small in YFe₂, and in 29 crystals whose d ln m/d ln V was 1 or more, another meta-GGA found no magnetic order in half, and typically differed by a factor of two in the rest."}, "notes": ["The values leave out spin–orbit coupling.", "The remaining notes are on the crystal's structure and ground state.", "r²SCAN puts the magnetic metals Cr, Fe and Co too low in energy beside many of their compounds, so one that has been made can seem unstable, most of all where that element is among its competing phases.", "r²SCAN can give a metal moments that are too large, or that the real one lacks, and can choose the wrong order."], "structure": {"cell": {"a": 3.234, "c": 6.78}, "sites": [["Hf", "2g", 0, 0, 0.2258], ["Fe", "1c", 0.5, 0.5, 0], ["Au", "1d", 0.5, 0.5, 0.5]], "relaxed_in": "r²SCAN", "starting_structure": "a calculated one from the Alexandria database"}, "values": {"log_moment_slope_with_log_volume": 1.76, "hydrostatic_bulk_modulus_GPa": 149}, "ground_state": {"method": "r²SCAN", "program": "dft", "energy_above_hull_meV_per_atom": 75, "magnetic_order": "antiferromagnetic"}, "notes_on_the_results": {"notes": ["With 2% less and more volume (steps of 0.02 in ln V), and the shape and atoms relaxed, in the same magnetic order, the pressure changes by +3.10 and −2.85 GPa, which is a bulk modulus of 149 GPa. Each 1% of volume changes a by 0.35% and c by 0.29%.", "The integral of the spin density's size, which is 0.76 μB per atom, changes by −3.52% when squeezed and by +3.54% when stretched, so d ln m/d ln V is 1.76."]}, "run_times": {"this_property": ["r²SCAN relaxation in a fixed cell, 5 runs (8 atoms, 676 k-points, spin-polarised): from 27 s (1 step) to 52 s (3 steps) on 16 vCPUs (Intel Xeon), summing to 3.1 min."]}}